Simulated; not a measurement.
{"formula": "CaPd5Bi2", "space_group": "I4/mmm", "property": "optical response and colour of a metal", "method": {"name": "r²SCAN", "program": "dft", "known_error": "In our tests on 21 metals, its reflectance near 633 nm missed the measured one by 4 percentage points in the median, but by 19 to 28 in copper, TiN and AuAl₂, and in an earlier test by 38 in VN."}, "notes": ["The spectrum is that of independent particles, without local fields or spin–orbit coupling. The free electrons' damping isn't calculated, but taken as 0.1 eV. The transitions between bands are smeared by 0.1 eV, and their lifetimes, which would smooth peaks and dips, are left out.", "A reflectance is a flat surface's at normal incidence, and the colour is that of its mirror reflection in daylight. They and ε are means over polarisations. The film is free-standing and has that mean ε, and the sunlight is AM1.5G. The sphere is far smaller than the wavelength, and a value for a range is a mean over photon energy. The dip is the lowest clear local minimum from 390 to 750 nm, and its place is only rough.", "The lowest plasmon is taken as the first energy at which ε₁ rises through zero with an ε₂ under 2, or under 5 if that zero is sharp. The strongest peak of energy loss can lie far higher. Over 8 eV ε₁ often grazes zero, so the plasmon can be many eV wide, and another zero could have counted. Its energy hasn't been tested against measurement."], "structure": {"cell": {"a": 5.061, "c": 12.023}, "sites": [["Ca", "2a", 0, 0, 0], ["Pd", "2b", 0, 0, 0.5], ["Pd", "8g", 0, 0.5, 0.1224], ["Bi", "4e", 0, 0, 0.2707]], "relaxed_in": "r²SCAN", "starting_structure": "a calculated one from the Alexandria database"}, "values": {"unscreened_plasma_energy_of_free_electrons_eV": 3.75, "polarisation_of_plasmon_and_onset": "none, as they are those of the mean ε", "lowest_plasmon_eV": 9.9, "interband_onset_eV": null, "reflectance_percent": {"450 nm": 53, "550 nm": 60, "633 nm": 64, "650 nm": 63}, "permittivity_at_633_nm": {"ε1": -8.3, "ε2": 23}, "dip_in_reflectance": {"wavelength_nm": 720, "reflectance_percent": 60}, "interband_ε2": {"0.5 eV": 80, "0.75 eV": 60, "1 eV": 41, "1.25 eV": 32, "1.5 eV": 27, "2 eV": 21, "3 eV": 10, "5 eV": 6.8}, "plasmonic_quality_−ε1/ε2_at_633_nm": 0.36, "colour_CIELAB": {"L*": 82, "a*": 2, "b*": 7, "C*": 7}, "sunlight_absorbed_by_an_opaque_piece_percent": 38, "daylight_through_a_10_nm_film_percent": 25, "width_of_hyperbolic_range_eV": 0.0, "absorption_of_a_small_sphere_in_water_um2_per_um3": {"400 to 700 nm": 19, "700 to 1350 nm": 4.9}, "mean_interband_ε2_from_800_to_2500_nm": 45}, "ground_state": {"method": "r²SCAN", "program": "dft", "energy_above_hull_meV_per_atom": 83, "magnetic_order": "none"}, "notes_on_the_results": {"notes": ["With the transitions between bands, the lowest plasmon lies at 9.90 eV, where the mean ε₁ rises through zero and ε₂, with the free electrons' part, is 2.0.", "The mean ε₂ of the transitions between bands is already over 1 at 0.3 eV, the lowest energy that is looked at, so no onset is given. A clear window, in which it stays under 1 just above the plasmon, is looked for only where the plasmon lies under 5 eV.", "At 633 nm, depending on the polarisation, it reflects 67% across c and 58% along c, a contrast of 9 points.", "The absorption of a small sphere of it in water has no strong, clear peak between 0.5 and 5 eV, but rises to 75 μm² per μm³ by 5 eV. The sphere's plasmon needs ε₁ near −3.5 and a small ε₂.", "From 1.55 eV to 1.93 eV, ε₁ is negative for one polarisation and positive for another, and that is the widest of several such stretches. But to count as hyperbolic it has to be larger in size than ε₂ in both, and no such range is 0.05 eV wide. Within that stretch it comes nearest at 1.76 eV, where ε is −9.0 + 25i across c and 6.0 + 22i along c."]}, "run_times": {"this_property": ["r²SCAN single point with independent-particle optics (8 atoms, 400 k-points, 200-point k-mesh for the optics, 142 bands, k·p interpolation between the k-points): 1.7 min on 4 vCPUs (Intel Xeon)."]}}